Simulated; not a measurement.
{"formula": "Ti2Ni2Pd2InAl", "space_group": "P-4m2", "property": "relaxed structure and formation energy", "method": {"name": "r²SCAN", "program": "dft", "known_error": "On alloys and other crystals with few anions or none in our tests, it missed measured formation enthalpies by 0.05 eV per atom and volumes by 1.5% on average. Its competing phases and elements may have used any of our builds. Put on one zero, their energies agreed within 0.13 meV per atom in nine of ten, but about one magnetic run in fifty ended in another state."}, "notes": ["A learned potential took the relaxation's first steps, and DFT finished it. No distortion of lower symmetry was looked for, except any that an order of spins or orbitals brings, so the crystal may be unstable against one.", "The hull is built from a list of measured and predicted phases of these elements, in the same method. Most of those were relaxed by a learned potential and then loosely by DFT, which in a few left the potential's cell as it was.", "In our tests the cohesive energies of 22 transition metals missed by 0.4 eV per atom on average, and a compound carries its elements' errors in proportion.", "The states at the Fermi level are averaged over about 0.1 eV.", "A label such as Ti1 counts that element's sites, in the structure's order.", "Our list of phases has no other structure of this formula, so none was compared.", "This is the lowest state found from 13 collinear starts."], "values": {"formation_energy_eV_per_atom": -0.567, "energy_above_hull_meV_per_atom": 61, "cohesive_energy_eV_per_atom": 4.67, "band_gap_eV": 0.0, "states_at_fermi_level_per_eV_per_atom": 0.79, "unenhanced_sommerfeld_coefficient_mJ_per_K2_per_mol_of_atoms": 1.86, "density_g_per_cm3": 8.11, "volume_Å3_per_atom": 14.54, "magnetic_order": "none", "dimensions_of_bonding": 3, "is_polar": false, "nearest_neighbours_Å": {"Pd–Al": 2.59, "Ti–Ni": 2.59, "Ti–Pd": 2.59, "Ni–In": 2.74}, "neighbours": {"Ti1": "4 Ni at 2.74 Å, 4 Pd at 2.74 Å and 4 In at 3.03 Å", "Ti2": "4 Pd at 2.59 Å, 4 Ni at 2.59 Å, 4 Al at 3.03 Å and 2 In at 3.16 Å", "Ni": "4 Ti (2 at 2.59 and 2 at 2.74 Å), 2 Al at 2.59 Å, 2 In at 2.74 Å and 5 Pd (1 at 2.91 and 4 at 3.03 Å)", "Pd": "4 Ti (2 at 2.59 and 2 at 2.74 Å), 2 Al at 2.59 Å, 2 In at 2.74 Å and 5 Ni (1 at 2.91 and 4 at 3.03 Å)", "In": "4 Ni at 2.74 Å, 4 Pd at 2.74 Å and 6 Ti (4 at 3.03 and 2 at 3.16 Å)", "Al": "4 Pd at 2.59 Å, 4 Ni at 2.59 Å and 4 Ti at 3.03 Å"}, "lowest_mixture_of_other_formulas": [{"formula": "Ni2TiAl", "space_group": "Fm-3m", "share_of_atoms": 0.5, "formation_energy_eV_per_atom": -0.636, "structure_is_from": "the Materials Project"}, {"formula": "Pd2TiIn", "space_group": "Fm-3m", "share_of_atoms": 0.5, "formation_energy_eV_per_atom": -0.619, "structure_is_from": "the Materials Project"}], "energy_above_that_mixture_meV_per_atom": 61}, "structure": {"cell": {"a": 4.29, "c": 6.32}, "sites": [["Ti", "1a", 0, 0, 0], ["Ti", "1c", 0.5, 0.5, 0.5], ["Ni", "2g", 0, 0.5, 0.2699], ["Pd", "2g", 0, 0.5, 0.7299], ["In", "1b", 0.5, 0.5, 0], ["Al", "1d", 0, 0, 0.5]], "relaxed_in": "r²SCAN", "before_relaxation": {"source": "a calculated one from the Open Quantum Materials Database", "space_group": "P-4m2", "cell": {"a": 4.336, "c": 6.332}, "sites": [["Ti", "1a", 0, 0, 0], ["Ti", "1c", 0.5, 0.5, 0.5], ["Ni", "2g", 0, 0.5, 0.2687], ["Pd", "2g", 0, 0.5, 0.7291], ["In", "1b", 0.5, 0.5, 0], ["Al", "1d", 0, 0, 0.5]]}}, "notes_on_the_results": {"notes": ["The formation energy is relative to ω-Ti (lower in r²SCAN than its usual form), ferromagnetic fcc Ni, fcc Pd (ferromagnetic in r²SCAN, unlike the real metal; the moments lower that metal by about 10 meV per Pd atom), tetragonal In and fcc Al."]}, "run_times": {"relaxation_and_ground_state": ["The learned potential PET-OMat, first guess at the structure, which DFT may not use (8 atoms): 10 s on 4 vCPUs (AMD EPYC).", "r²SCAN single point, 20 runs: from 8 s (8 atoms, 256 k-points, spin-polarised, light settings) to 41 s (16 atoms, 128 k-points, spin-polarised, light settings) on 4 vCPUs (AMD EPYC), summing to 7.0 min.", "r²SCAN relaxation (8 atoms, 288 k-points, 6 steps): 26 s on 4 vCPUs (AMD EPYC).", "r²SCAN relaxation, 3 runs (8 atoms, 720 k-points): from 13 s (5 steps) to 49 s (spin-polarised, 7 steps) on 16 vCPUs (AMD EPYC), summing to 1.8 min.", "r²SCAN single point with band energies (8 atoms, 392 k-points, bands at 186 k-points): 17 s on 4 vCPUs (AMD EPYC).", "Together these used 61 vCPU-minutes."]}}